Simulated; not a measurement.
{"material": "amorphous Ta₉₅W₅ oxide", "family": "optical oxide films and glasses", "design": {"base": "Ta", "second": "W", "second_percent": 5, "third": null, "third_percent": 0, "fourth": null, "fourth_percent": 0}, "nominal_atomic_percent": {"O": 71.63, "Ta": 26.95, "W": 1.42}, "method": "One cell of this glass, which learned potentials quenched from the melt and DFT then relaxed. One cell's values scatter about the glass's. Springs kept the hot anions from pairing. So fast a quench leaves more disorder than a real glass has, and the composition may really crystallise or unmix. VASP then calculated the cells in r²SCAN+rVV10 at one k-point, without spin. A cell counts as relaxed if no force is over 0.15 eV/Å. A learned potential proposes how the ions follow a strain or a field, and directions in which it slides are pinned. That can leave one cell's modulus a fifth too high. The moduli are Voigt's averages, an upper bound. Neighbours are counted within 1.32 times the cation's usual distance to its three nearest anions, and their means are over the cations. The mean bond length averages each kind of bond's median. The formation energy is from the elements' crystals and molecules, whose runs had their own cutoff and k-meshes, with no correction. The electrons' responses are plain r²SCAN's. The spectrum is of independent electrons on a finer mesh, with the empty bands raised by HSE06's shift. Tauc's line is fitted where α is 30,000 to 200,000 per cm, and no gap is given where it ends well below the cells' lowest transitions. The index is at 633 nm, from ε∞ in a finite field, with that spectrum's dispersion.", "check_against_measurements": {"summary": "Against measurements on dense films and bulk glasses of oxides and oxynitrides, this method's mean error, and its root-mean-square error in a change, were: density 1% low and 5% (45 cases); Young's modulus 18% low and 21% (29 cases); index 1% high and 3% (34 cases); dielectric constant κ 3% low and 37% (76 cases); Tauc gap 13% low and 23% (31 cases, and 1 with no value). Over amorphous materials of all sorts, they were 1% high and 2% for 50 bond lengths, and 1% high and 13% for 53 coordination numbers. No formation energy or thermal conductivity was compared.", "properties": {"density": {"bar": "met", "least_change_taken_as_resolved": "12%"}, "Young's modulus": {"bar": "missed, with an error in a change of 21% (23% among films), against a bar of 11% and 64% for predicting no change", "least_change_taken_as_resolved": "26%"}, "refractive index": {"bar": "missed, with an error in a change of 4.1% among films, against a bar of 3.5% and 19% for predicting no change", "least_change_taken_as_resolved": "7%"}, "dielectric constant κ": {"bar": "missed, with an error in a change of 37% (45% among films), against a bar of 15% and 90% for predicting no change", "least_change_taken_as_resolved": "57%"}, "Tauc gap": {"bar": "missed, with an error in a change of 23%, against a bar of 9% and 39% for predicting no change", "least_change_taken_as_resolved": "26%"}, "mean bond length": {"bar": "missed, with an error in a change of 2.7% among films, against a bar of 2% and 22% for predicting no change", "least_change_taken_as_resolved": "4%"}, "mean coordination number": {"bar": "missed, with an error in a change of 13% (15% among films), against a bar of 10% and 69% for predicting no change", "least_change_taken_as_resolved": "17%"}}}, "atoms_in_the_cell": {"O": 73, "Ta": 28, "W": 1}, "density_g_per_cm3": 7.569, "youngs_modulus_gpa": 93.24, "mean_coordination": 5.724, "mean_bond_length_angstrom": 1.958, "formation_energy_ev_per_atom": -3.007, "static_dielectric_constant": 22.072, "refractive_index": 2.145, "tauc_gap_ev": 4.35, "bulk_modulus_gpa": 47.038, "shear_modulus_gpa": 39.859, "electronic_dielectric_constant": 4.395, "hse06_gap_between_levels_at_gamma_ev": 3.968, "failures": [], "structure_from_the_learned_potential": {"cubic_cell_side_angstrom": 11.3, "positions_angstrom": {"O": [[4.046, 2.334, 2.815], [3.469, 7.142, 7.1], [10.443, 2.937, 1.407], [4.846, 9.344, 7.943], [9.482, 2.739, 4.116], [3.317, 4.417, 9.355], [1.29, 0.787, 9.943], [7.68, 2.53, 9.307], [5.882, 8.811, 10.853], [4.061, 4.496, 0.506], [2.464, 10.056, 3.053], [10.776, 7.525, 10.117], [3.87, 10.697, 9.925], [6.554, 0.083, 8.886], [1.423, 6.517, 5.781], [7.184, 1.429, 3.105], [8.496, 10.558, 11.028], [9.99, 4.382, 10.317], [4.936, 3.637, 7.04], [9.476, 8.824, 3.76], [2.603, 0.538, 4.958], [4.733, 6.628, 10.007], [6.004, 8.641, 5.63], [8.487, 7.967, 6.211], [6.959, 6.526, 0.937], [0.003, 11.178, 4.899], [1.63, 9.182, 8.716], [0.141, 0.177, 7.425], [6.414, 2.577, 5.172], [2.911, 6.772, 1.101], [8.213, 4.182, 2.337], [2.663, 9.301, 0.328], [4.64, 9.051, 1.886], [6.81, 7.293, 8.179], [10.457, 3.068, 7.941], [0.46, 2.635, 5.31], [5.234, 5.943, 5.847], [7.599, 5.047, 4.646], [5.501, 5.013, 2.834], [1.717, 9.042, 6.175], [1.183, 4.912, 10.991], [9.776, 0.765, 2.66], [10.326, 4.891, 5.935], [0.64, 5.464, 8.015], [1.522, 2.564, 7.973], [8.309, 7.805, 10.017], [11.199, 4.731, 3.314], [10.891, 7.78, 7.384], [9.445, 5.928, 8.478], [9.641, 0.956, 9.592], [6.967, 7.585, 3.472], [7.65, 4.378, 7.285], [7.534, 10.691, 4.763], [3.37, 7.426, 3.942], [7.944, 1.989, 0.487], [6.117, 0.205, 0.145], [9.464, 9.47, 8.67], [10.687, 6.13, 1.19], [3.188, 4.745, 4.042], [4.939, 0.098, 3.766], [9.507, 8.538, 1.089], [1.932, 3.894, 1.943], [1.933, 6.806, 9.472], [4.273, 1.743, 8.727], [5.56, 0.431, 6.348], [0.118, 10.023, 10.94], [3.651, 0.257, 1.267], [0.882, 8.052, 2.537], [9.204, 6.339, 3.312], [2.482, 4.298, 6.515], [2.931, 11.241, 7.46], [1.276, 1.363, 2.768], [7.183, 5.212, 9.963]], "Ta": [[7.652, 0.79, 10.274], [7.15, 5.813, 2.672], [11.212, 1.405, 8.761], [3.174, 6.102, 5.294], [1.584, 10.865, 6.207], [3.788, 4.068, 2.333], [9.038, 7.746, 8.03], [0.541, 3.874, 6.734], [7.828, 8.76, 4.648], [3.375, 3.241, 8.023], [9.58, 4.652, 4.282], [5.342, 7.793, 7.087], [6.36, 4.305, 6.009], [11.09, 1.378, 3.912], [1.424, 7.542, 7.529], [4.761, 10.254, 0.327], [10.392, 7.646, 2.408], [11.224, 5.79, 9.757], [3.01, 0.575, 3.013], [8.661, 2.26, 2.136], [6.582, 7.12, 10.452], [4.797, 0.006, 8.077], [3.165, 5.883, 10.714], [9.754, 9.255, 10.605], [2.905, 8.349, 2.291], [8.434, 4.213, 9.114], [0.224, 4.422, 1.42], [1.889, 10.247, 10.178]], "W": [[6.307, 0.771, 4.618]]}}, "structure_relaxed_by_dft": {"cubic_cell_side_angstrom": 11.209, "positions_angstrom": {"O": [[3.974, 2.307, 2.896], [3.393, 7.05, 7.097], [10.311, 2.772, 1.389], [4.737, 9.273, 7.85], [9.388, 2.715, 4.046], [3.443, 4.501, 9.081], [1.321, 0.835, 9.921], [7.637, 2.486, 9.138], [5.846, 8.764, 10.755], [4.044, 4.31, 0.423], [2.449, 9.914, 3.084], [10.67, 7.683, 9.814], [3.852, 10.609, 9.87], [6.516, 0.021, 8.829], [1.383, 6.506, 5.734], [7.009, 1.345, 3.006], [8.381, 10.56, 11.117], [10.052, 4.268, 10.34], [4.842, 3.419, 6.743], [9.454, 8.589, 3.72], [2.534, 0.583, 4.953], [4.69, 6.605, 9.889], [5.977, 8.537, 5.602], [8.431, 7.888, 6.208], [6.787, 6.461, 0.916], [11.145, 11.029, 4.936], [1.616, 9.181, 8.689], [0.121, 0.252, 7.438], [6.606, 2.501, 5.157], [3.015, 6.572, 1.177], [8.047, 4.071, 2.364], [2.685, 9.124, 0.363], [4.675, 8.982, 1.939], [6.76, 7.241, 8.154], [10.301, 3.145, 7.909], [0.389, 2.615, 5.31], [5.153, 5.844, 5.858], [7.572, 5.078, 4.631], [5.359, 4.913, 2.858], [1.802, 9.0, 6.175], [1.306, 4.734, 10.752], [9.612, 0.666, 2.707], [10.25, 4.94, 5.764], [0.669, 5.524, 7.974], [1.466, 2.67, 7.992], [8.271, 7.818, 9.983], [11.06, 4.793, 3.042], [10.813, 7.831, 7.232], [9.462, 5.885, 8.521], [9.587, 0.953, 9.615], [6.897, 7.497, 3.467], [7.579, 4.394, 7.285], [7.529, 10.597, 4.746], [3.425, 7.353, 3.98], [7.788, 2.106, 0.439], [6.027, 0.274, 0.18], [9.304, 9.548, 8.586], [10.786, 6.129, 0.8], [2.909, 4.768, 3.86], [4.864, 0.033, 3.782], [9.502, 8.465, 1.032], [1.834, 3.672, 1.764], [1.866, 6.818, 9.53], [4.335, 1.784, 8.785], [5.499, 0.452, 6.326], [0.132, 10.022, 10.974], [3.514, 0.246, 1.222], [0.946, 7.869, 2.507], [9.047, 6.21, 2.975], [2.432, 4.246, 6.394], [2.884, 0.122, 7.442], [1.209, 1.274, 2.744], [7.247, 5.163, 9.93]], "Ta": [[7.556, 0.827, 10.208], [6.999, 5.759, 2.63], [11.148, 1.48, 8.775], [3.1, 5.971, 5.269], [1.538, 10.811, 6.202], [3.664, 3.997, 2.272], [9.073, 7.749, 8.019], [0.482, 3.939, 6.675], [7.807, 8.661, 4.633], [3.38, 3.153, 7.918], [9.486, 4.619, 4.108], [5.282, 7.695, 7.049], [6.355, 4.239, 5.955], [10.957, 1.312, 3.909], [1.445, 7.513, 7.532], [4.749, 10.152, 0.371], [10.361, 7.495, 2.291], [11.154, 5.881, 9.786], [2.971, 0.536, 3.004], [8.509, 2.168, 2.124], [6.54, 7.059, 10.308], [4.738, 0.011, 8.067], [3.174, 5.749, 10.639], [9.656, 9.353, 10.513], [2.946, 8.22, 2.329], [8.488, 4.138, 9.066], [0.173, 4.259, 1.174], [1.896, 10.188, 10.199]], "W": [[6.258, 0.72, 4.613]]}}, "run_times": ["melt and quench on the learned potential PET-MAD-S 1.6 (with VASP's single points, to correct its pressure), 6 runs (99 to 102 atoms): 6,195 to 11,674 s each on 4 vCPUs (AMD EPYC, Intel Xeon).", "r²SCAN+rVV10 relaxation in VASP, 6 runs (99 to 102 atoms): 720 to 4,163 s each on 16 vCPUs (AMD EPYC, Intel Xeon).", "r²SCAN response to a field in VASP, 4 runs (99 to 102 atoms): 2,577 to 5,263 s each on 16 vCPUs (AMD EPYC).", "r²SCAN+rVV10 force constants in VASP, 4 runs (99 to 102 atoms): 669 to 727 s each on 16 vCPUs (AMD EPYC, Intel Xeon).", "r²SCAN+rVV10 elastic constants in VASP, 6 runs (99 to 102 atoms): 1,139 to 1,977 s each on 16 vCPUs (AMD EPYC, Intel Xeon).", "HSE06 levels in VASP, 4 runs (99 to 102 atoms): 262 to 434 s each on 16 vCPUs (AMD EPYC, Intel Xeon).", "r²SCAN optical spectrum in VASP, 4 runs (99 to 102 atoms): 647 to 1,040 s each on 16 vCPUs (AMD EPYC).", "r²SCAN response to a field in VASP (again, by damped steps, as the Born charges had missed their sum rule) (99 atoms): 6,047 s on 16 vCPUs (AMD EPYC)."]}